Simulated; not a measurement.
{"formula": "RbAgPuCl6", "space_group": "P-31c", "property": "effective masses", "method": {"name": "r²SCAN+rVV10 without spin–orbit coupling or phonons, as the bare bands' conductivity masses, averaged over each edge's carriers at 300 K", "program": "The DFT code and BoltzTraP2 26.3.1"}, "notes": ["A carrier's mass is the harmonic mean over directions.", "The distance to the next band is the least at one k-point, among the states within 0.1 eV of the edge.", "The masses are averaged over magnetic domains.", "A density-of-states mass is that of one band with both spins which would hold as many carriers.", "The moments are held in their order, which a real crystal may have lost at 300 K. Another order, even of nearly the same energy, can halve or double a heavy mass.", "Values are capped at 50 mₑ. A heavier mass is only rough, and the interpolation's noise can make it far too light.", "In reality an actinide's 5f bands are much changed by spin–orbit coupling and by correlation, which are left out, so the figures for any edge that is made of them are only a rough guide.", "Coordinates of k are in the reciprocal axes of the conventional cell.", "The remaining notes are on the crystal's structure and ground state.", "A partly filled 5f shell has several states in r²SCAN, and a calculation can end in one that is up to 0.1 eV per atom above the lowest, with another gap and another ranking of the magnetic orders.", "r²SCAN puts the filled 5f levels of plutonium too high and the empty ones too low, so the real gap may be much wider than r²SCAN's, as it was by 1.5 to 2 eV in our tests of three dioxides.", "r²SCAN+rVV10 can choose the wrong magnetic order, or give one to a crystal that really has none."], "caution": "Some of these results are doubtful; see the notes after them.", "structure": {"cell": {"a": 6.816, "c": 14.508}, "sites": [["Rb", "2b", 0, 0, 0], ["Ag", "2c", "1/3", "2/3", 0.25], ["Pu", "2d", "2/3", "1/3", 0.25], ["Cl", "12i", 0.0133, 0.3655, 0.6449]], "relaxed_in": "r²SCAN+rVV10", "starting_structure": "a calculated one from the Alexandria database"}, "values": {"electron_mass_mₑ": "over 50", "electron_masses_by_direction_mₑ": {"in the ab plane": 36, "along c": "over 50"}, "electron_density_of_states_mass_mₑ": 15, "effective_density_of_conduction_states_at_300_K_per_cm3": 1.4e+21, "conduction_bottom_at": "near k = (0.41, −0.2, 0.13)", "distance_to_the_next_conduction_band_of_its_spin_eV": 0.0, "distance_to_the_conduction_bottom_of_the_other_spin_eV": 1.08, "hole_mass_mₑ": 16, "hole_masses_by_direction_mₑ": {"in the ab plane": 12, "along c": "over 50"}, "hole_density_of_states_mass_mₑ": 8.8, "effective_density_of_valence_states_at_300_K_per_cm3": 6.6e+20, "valence_top_at": "Γ", "distance_to_the_next_valence_band_of_its_spin_eV": 0.0, "distance_to_the_valence_top_of_the_other_spin_eV": 0.11}, "ground_state": {"method": "r²SCAN+rVV10", "program": "dft", "energy_above_hull_meV_per_atom": 37, "magnetic_order": "ferromagnetic", "kind_of_order_is_decided_in_this_method": false}, "notes_on_the_results": {"notes": ["Electrons, whose edge lies at a point near k = (0.41, −0.2, 0.13): 35.9 mₑ in the ab plane and 340 along c, with a harmonic mean of 51. Their density-of-states mass, that of one band with both spins which would hold as many carriers as all their valleys do, is 14.8 mₑ. At the edge's own wavevector, the next band of its spin lies 0.01 eV higher. Among the states within 0.1 eV of the edge, that vertical distance falls to zero. The other spin's edge lies about 1.08 eV higher.", "Holes, whose edge lies at Γ: 11.5 mₑ in the ab plane and 89 along c, with a harmonic mean of 16.2. Their density-of-states mass, that of one band with both spins which would hold as many carriers as all their valleys do, is 8.84 mₑ. At the edge's own wavevector, the next band of its spin lies 0.01 eV lower. Among the states within 0.1 eV of the edge, that vertical distance falls to zero. The other spin's edge lies about 0.11 eV lower.", "The gap of these bands, 0.60 eV, is well under HSE06's, 1.81, so their edges may be other states than the real ones, or have other shapes.", "The remaining notes are on the crystal's structure and ground state.", "The ground state's moments on plutonium are the spins alone, without the orbital moments that spin–orbit coupling brings. The real moments on plutonium, and their order, may be quite different, or they may vanish.", "The magnetic order is undecided, since the lowest states are too close to rank with confidence.", "A distortion to a lower symmetry strains the crystal by up to 1.6% and shifts atoms by up to 0.05 Å, which is averaged out in the structure that is given."], "on_the_method": {"known_error": "We have no test on magnets or on bands as narrow as its electrons' and holes', whose masses depend strongly on the functional, and whose real carriers often hop as small polarons."}}, "run_times": {"this_property": ["r²SCAN+rVV10 single point with band energies, 5 runs (18 atoms, 96 k-points, spin-polarised): from 2.9 min (bands at 52 k-points) to 7.3 min (bands at 320 k-points) on 16 vCPUs (Intel Xeon), summing to 26 min.", "BoltzTraP2, band interpolation and Boltzmann transport (18 atoms, 14 bands, 179 irreducible k-points): 4 s on 4 vCPUs (AMD EPYC).", "Together these used 7.0 vCPU-hours."]}}